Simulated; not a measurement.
{"formula": "Ta4CoSi", "space_group": "I422", "property": "orbital make-up of the electronic states", "method": {"name": "r²SCAN, with Löwdin's projections of the states", "program": "our DFT code", "known_error": "In our tests on 61 crystals, our DFT code and VASP agreed within 0.05 eV on a centre and 1 point on a share nine times in ten, but another choice of orbitals often changes a share by 10 to 60% of itself, and typically moves a centre by 0.1 eV, or by 0.3 for an early metal's d and 0.7 for a metal's p."}, "notes": ["Our DFT code projects the states on free atoms' orbitals, made orthogonal by Löwdin's method, and our own script averages over energy, so counts and shares are approximate.", "A shell's centre is the mean energy of the middle 80% of its filled states, over all its element's atoms, and its marks are the means around their 10% and 90% points. Its count includes its share of the bonds, so a formally empty shell has one too.", "Energies are from the Fermi level, and states are counted down to −12 eV, or −17 for Ta 5d and Si 3p. A shell may have gaps between its marks, so its centre is a mean and needn't be a level. Weight in a distant band can pull a mark far out, and the centre too.", "Densities of states are of both spins, and are converged to about 5%, except beside narrow peaks and in dips. Those at the Fermi level are averaged over about 0.1 eV, so beside a steep edge they take in its tail.", "The rest of the states lies in shells that aren't named, such as most elements' outer s, or in no orbital, as between the atoms. Most metals' empty p shells aren't projected on, so their neighbours' counts and shares take in part of that weight.", "These states are calculated without spin–orbit coupling, which would split Ta 5d."], "caution": "The crystal's structure or ground state is in some doubt; see the notes after the results.", "structure": {"cell": {"a": 6.154, "c": 4.973}, "sites": [["Ta", "8j", 0.1605, 0.6605, 0.25], ["Co", "2a", 0, 0, 0], ["Si", "2b", 0, 0, 0.5]], "relaxed_in": "r²SCAN", "starting_structure": "a calculated one from the Open Quantum Materials Database"}, "values": {"filled_shells": {"Ta 5d": {"electrons_per_atom": 4.1, "centre_eV": -2.16, "lower_mark_eV": -4.9, "upper_mark_eV": -0.4}, "Co 3d": {"electrons_per_atom": 7.8, "centre_eV": -2.14, "lower_mark_eV": -3.7, "upper_mark_eV": -0.6}, "Si 3p": {"electrons_per_atom": 3.0, "centre_eV": -3.97, "lower_mark_eV": -6.2, "upper_mark_eV": -1.5}}, "states_at_the_fermi_level_per_eV_per_atom": 0.77, "mean_states_per_eV_per_atom_in_ranges_from_the_fermi_level": {"−1.5 to 0 eV": 1.06, "−0.3 to 0 eV": 0.93, "0 to 0.3 eV": 0.55, "0 to 1.5 eV": 0.56}, "shares_at_the_fermi_level_percent": {"Ta 5d": 63, "Co 3d": 16, "Si 3p": 3, "the rest": 18}, "states_at_the_fermi_level_per_eV_per_atom_of_its_element": {"Ta 5d": 0.74, "Co 3d": 0.76, "Si 3p": 0.13}}, "ground_state": {"method": "r²SCAN", "program": "our DFT code", "energy_above_hull_meV_per_atom": 0, "magnetic_order": "antiferromagnetic"}, "notes_on_the_results": {"notes": ["Within 1.5 eV of the Fermi level the density of states, per eV and atom and averaged over about 0.1 eV, is highest (1.30) at −1.40 eV. Within 1.5 eV of the Fermi level it is lowest (0.31) at +1.45 eV.", "The remaining notes are on the crystal's structure and ground state.", "DFT often gives a metal weak moments that the real one lacks, so this one's may not be real."]}, "run_times": {"this_property": ["Our DFT code, r²SCAN single point with density of states (12 atoms, 252 k-points, 1,573-point k-mesh for the density of states, spin-polarised): 83 s on 16 vCPUs (AMD EPYC)."]}}